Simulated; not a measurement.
{"material": "amorphous Zn₀.₆Al₀.₄O₁.₂ on GaN", "family": "amorphous insulators on GaN and silicon carbide", "design": {"channel": "GaN", "host": "Zn", "guest": "Al", "share": 0.4, "nitrogen": 0}, "what": "one cell of amorphous Zn₀.₆Al₀.₄O₁.₂", "formula": "Al24Zn36O72", "method": "Quenched from the melt with the learned potential PET-MAD, which also gave the vibrations, and relaxed with its cell in r²SCAN (our DFT code). The gap with vibrations is from one snapshot, so its difference from the gap at rest is noisy. A gap is at Γ. It passes over one filled level for every 20 anions, and up to as many empty ones that are spread over fewer than ten atoms. The optical permittivity is from r²SCAN in VASP.", "check_against_measurements": {"summary": "Barriers for holes were compared with 18 photoemission values from three groups, mostly of simple oxides on GaN. A change of insulator within one group's values was 0.63 eV off, against 1.03 eV for predicting no change, but among the metal oxides alone it was hardly better than predicting no change. Barriers for electrons failed the same check (1.6 eV off, no better than no change), and oxynitrides, the interface's own dipole and the other properties are unchecked.", "properties": {"barrier for holes": {"bar": "missed, with an error in a change of 0.63 eV, where 0.5 was allowed and predicting no change gives 1.03", "least_change_taken_as_resolved": "0.65 eV"}}, "failed": {"barrier for electrons": "an error in a change of 1.63 eV, against a bar of 0.50 and 1.60 for predicting no change"}}, "known_limit": "Against 12 measured cases on GaN and SiC, ten of this method's conduction edges were within about 0.8 eV, as often high as low. MgO's was about 3 eV too low, and that of an oxide of Al and Ti 1.5 eV too high. So a change in the barrier for electrons between insulators was no better than predicting none.", "caveats": ["By our own rule, a cell is partly crystallised if its cations' strongest Bragg peak is over half a perfect crystal's. Glassy ones have 0.15 to 0.4 of it, and some lie between.", "The hybrid's gaps of these glasses can miss those of real films by about 2 eV either way. Silica's is 9.9 eV against a measured 8.9 (Afanas'ev and Stesmans, 2000), and MgO's barriers on GaN are 2.3 eV for holes and 0.1 for electrons, against a measured 1.2 and 2.8 (Supardan and colleagues, 2019)."], "quench_ps": 15.0, "partly_crystallised": false, "density_g_cm3": 4.035, "optical_permittivity_zz": 3.126, "gap_ev": {"r2scan": 2.348, "hse06": 3.571, "dielectric_dependent_pbe0": 4.996, "dielectric_dependent_pbe0_with_vibrations": 4.568}, "cations": {"Al": {"anions_around": 4.042, "median_bond_angstrom": 1.762}, "Zn": {"anions_around": 3.806, "median_bond_angstrom": 1.977}}, "largest_force_left_ev_angstrom": 0.03, "structure_from_learned_potential": {"lattice_angstrom": [[11.945, 0.0, 0.0], [0.0, 11.945, 0.0], [0.0, 0.0, 11.945]], "sites_fractional": [["Al", 0.8736, 0.8856, 0.7518], ["Al", 0.0812, 0.2476, 0.6186], ["Zn", 0.1092, 0.7978, 0.5119], ["O", 0.849, 0.5771, 0.5267], ["O", 0.1303, 0.1539, 0.7228], ["Al", 0.8698, 0.0928, 0.6022], ["Zn", 0.2705, 0.2748, 0.4041], ["Al", 0.4716, 0.685, 0.2217], ["Zn", 0.7081, 0.8188, 0.895], ["O", 0.0008, 0.365, 0.6697], ["O", 0.4363, 0.9986, 0.9938], ["Al", 0.1044, 0.3624, 0.2266], ["O", 0.6718, 0.3727, 0.9157], ["O", 0.5166, 0.2251, 0.1007], ["O", 0.5126, 0.561, 0.9373], ["O", 0.9102, 0.7511, 0.708], ["O", 0.9303, 0.7905, 0.4884], ["O", 0.5179, 0.0679, 0.7726], ["Zn", 0.5614, 0.9235, 0.0367], ["Zn", 0.2823, 0.4298, 0.8648], ["Al", 0.2279, 0.628, 0.7172], ["O", 0.2682, 0.7424, 0.9346], ["Zn", 0.2625, 0.7815, 0.2954], ["O", 0.1192, 0.6184, 0.8201], ["O", 0.9764, 0.5931, 0.2775], ["Al", 0.268, 0.0129, 0.4652], ["Zn", 0.465, 0.8973, 0.3412], ["O", 0.5467, 0.7824, 0.9364], ["O", 0.596, 0.6563, 0.1402], ["Zn", 0.8569, 0.3452, 0.7614], ["O", 0.4247, 0.3598, 0.8778], ["Zn", 0.1034, 0.9873, 0.6997], ["O", 0.5623, 0.4808, 0.7182], ["Al", 0.6346, 0.6852, 0.4266], ["Zn", 0.9627, 0.4681, 0.5493], ["Zn", 0.0621, 0.4682, 0.7867], ["Zn", 0.3361, 0.9315, 0.1089], ["Zn", 0.4626, 0.462, 0.3666], ["O", 0.3974, 0.0861, 0.4856], ["O", 0.7385, 0.6528, 0.9329], ["Al", 0.0213, 0.2875, 0.973], ["Al", 0.5462, 0.4397, 0.8596], ["O", 0.2009, 0.944, 0.0194], ["O", 0.9386, 0.9883, 0.6763], ["Zn", 0.4172, 0.6937, 0.8802], ["Al", 0.164, 0.639, 0.9579], ["O", 0.959, 0.9622, 0.0665], ["O", 0.561, 0.9449, 0.2233], ["O", 0.7128, 0.8894, 0.0554], ["Zn", 0.88, 0.6496, 0.3814], ["Zn", 0.8426, 0.6391, 0.8043], ["Zn", 0.6211, 0.8127, 0.654], ["O", 0.0445, 0.6856, 0.0327], ["Al", 0.8244, 0.8851, 0.4437], ["Zn", 0.6794, 0.0731, 0.7855], ["Al", 0.4025, 0.0345, 0.855], ["O", 0.8828, 0.1337, 0.295], ["Al", 0.6909, 0.5572, 0.2134], ["O", 0.2396, 0.52, 0.9994], ["O", 0.4049, 0.5586, 0.2422], ["Zn", 0.9448, 0.6015, 0.1246], ["O", 0.3704, 0.508, 0.4937], ["O", 0.7207, 0.9072, 0.7438], ["Al", 0.1049, 0.583, 0.3472], ["O", 0.7585, 0.2749, 0.1224], ["O", 0.7175, 0.6622, 0.6838], ["Zn", 0.2296, 0.4565, 0.5441], ["O", 0.7239, 0.1152, 0.9377], ["O", 0.7826, 0.169, 0.694], ["Al", 0.2218, 0.8748, 0.8896], ["Al", 0.7488, 0.2552, 0.9768], ["O", 0.9988, 0.3262, 0.3229], ["Zn", 0.4249, 0.2379, 0.9788], ["Al", 0.089, 0.0318, 0.0506], ["O", 0.3193, 0.9289, 0.7939], ["O", 0.088, 0.891, 0.8357], ["O", 0.8013, 0.5286, 0.1198], ["Zn", 0.8872, 0.2865, 0.2113], ["O", 0.3184, 0.8965, 0.3919], ["O", 0.2041, 0.7336, 0.6222], ["O", 0.2344, 0.4788, 0.7111], ["O", 0.3412, 0.0586, 0.2103], ["Zn", 0.7021, 0.8633, 0.2125], ["O", 0.0959, 0.0682, 0.1911], ["O", 0.1426, 0.7238, 0.3667], ["O", 0.8306, 0.8952, 0.2982], ["O", 0.4246, 0.3013, 0.3827], ["O", 0.9768, 0.1739, 0.5434], ["O", 0.1836, 0.3007, 0.5317], ["Zn", 0.3375, 0.8262, 0.6475], ["Zn", 0.6772, 0.2738, 0.6182], ["O", 0.9, 0.4955, 0.8411], ["O", 0.8641, 0.8728, 0.8953], ["Zn", 0.999, 0.8237, 0.9626], ["Zn", 0.7906, 0.4861, 0.9645], ["Zn", 0.0201, 0.1788, 0.3883], ["O", 0.184, 0.1113, 0.3909], ["O", 0.5783, 0.1784, 0.556], ["O", 0.3156, 0.1538, 0.8859], ["Zn", 0.8186, 0.0018, 0.9954], ["Zn", 0.74, 0.108, 0.3616], ["O", 0.0226, 0.3467, 0.1039], ["O", 0.0831, 0.1491, 0.9628], ["O", 0.2189, 0.2712, 0.2382], ["O", 0.6135, 0.4478, 0.2717], ["O", 0.4861, 0.8749, 0.602], ["Zn", 0.9374, 0.9994, 0.225], ["O", 0.0937, 0.5254, 0.4812], ["Zn", 0.4945, 0.0393, 0.6151], ["Zn", 0.613, 0.3075, 0.1987], ["O", 0.8853, 0.2843, 0.9173], ["Al", 0.6049, 0.6571, 0.9927], ["Al", 0.6761, 0.5272, 0.631], ["O", 0.3762, 0.6624, 0.7289], ["O", 0.5978, 0.5755, 0.5144], ["Zn", 0.4472, 0.5533, 0.6216], ["O", 0.183, 0.9478, 0.5657], ["O", 0.7193, 0.7891, 0.5027], ["Al", 0.1789, 0.1917, 0.8537], ["O", 0.5239, 0.7407, 0.3495], ["Al", 0.8349, 0.7095, 0.5885], ["Al", 0.4977, 0.1883, 0.435], ["Zn", 0.4988, 0.0987, 0.1951], ["O", 0.7582, 0.4031, 0.641], ["O", 0.7969, 0.0208, 0.493], ["Al", 0.2179, 0.1246, 0.2464], ["O", 0.132, 0.3344, 0.8792], ["O", 0.7311, 0.6537, 0.3185], ["O", 0.5974, 0.1631, 0.324], ["O", 0.1697, 0.4925, 0.2496], ["O", 0.3702, 0.7847, 0.178], ["Zn", 0.2925, 0.5163, 0.1461]]}, "structure_after_r2scan": {"lattice_angstrom": [[11.838, 0.296, 0.218], [0.296, 11.93, 0.308], [0.218, 0.308, 12.12]], "sites_fractional": [["Al", 0.8778, 0.8759, 0.7466], ["Al", 0.0776, 0.2471, 0.6198], ["Zn", 0.093, 0.7359, 0.5002], ["O", 0.8506, 0.5671, 0.5338], ["O", 0.1229, 0.1559, 0.7287], ["Al", 0.8751, 0.0842, 0.5995], ["Zn", 0.2588, 0.2743, 0.3961], ["Al", 0.4677, 0.6898, 0.2239], ["Zn", 0.7137, 0.8184, 0.9011], ["O", 0.0017, 0.3678, 0.6736], ["O", 0.4487, 0.0212, 0.9919], ["Al", 0.0955, 0.3671, 0.2187], ["O", 0.6717, 0.3774, 0.9189], ["O", 0.5127, 0.233, 0.0986], ["O", 0.5077, 0.5664, 0.9398], ["O", 0.909, 0.7404, 0.7033], ["O", 0.9317, 0.7823, 0.4895], ["O", 0.5203, 0.0674, 0.7612], ["Zn", 0.5618, 0.9209, 0.0405], ["Zn", 0.2803, 0.4262, 0.8645], ["Al", 0.2236, 0.6354, 0.7154], ["O", 0.2679, 0.732, 0.9471], ["Zn", 0.2603, 0.8002, 0.2962], ["O", 0.1207, 0.6203, 0.8252], ["O", 0.9714, 0.5976, 0.2711], ["Al", 0.2797, 0.0172, 0.4736], ["Zn", 0.4596, 0.901, 0.3344], ["O", 0.5456, 0.7882, 0.9395], ["O", 0.5906, 0.6506, 0.1399], ["Zn", 0.8559, 0.3538, 0.767], ["O", 0.4263, 0.359, 0.884], ["Zn", 0.112, 0.9851, 0.706], ["O", 0.5537, 0.4915, 0.7269], ["Al", 0.6304, 0.6875, 0.4272], ["Zn", 0.9808, 0.4672, 0.5487], ["Zn", 0.064, 0.4724, 0.7861], ["Zn", 0.3442, 0.9492, 0.1059], ["Zn", 0.4549, 0.4625, 0.363], ["O", 0.4119, 0.0831, 0.4715], ["O", 0.7372, 0.6485, 0.9383], ["Al", 0.0189, 0.2908, 0.9731], ["Al", 0.5417, 0.4439, 0.8665], ["O", 0.2089, 0.9448, 0.0246], ["O", 0.9506, 0.977, 0.6717], ["Zn", 0.4184, 0.705, 0.872], ["Al", 0.163, 0.6321, 0.9605], ["O", 0.9594, 0.9674, 0.0673], ["O", 0.5606, 0.9496, 0.2176], ["O", 0.7178, 0.8856, 0.0538], ["Zn", 0.8639, 0.596, 0.3803], ["Zn", 0.8359, 0.6359, 0.8053], ["Zn", 0.6243, 0.8098, 0.659], ["O", 0.0405, 0.6815, 0.0346], ["Al", 0.8279, 0.8799, 0.4408], ["Zn", 0.6791, 0.0676, 0.7854], ["Al", 0.4086, 0.0332, 0.8515], ["O", 0.8859, 0.1434, 0.298], ["Al", 0.6835, 0.55, 0.2148], ["O", 0.2363, 0.5066, 0.002], ["O", 0.3934, 0.5683, 0.2422], ["Zn", 0.9359, 0.5978, 0.1209], ["O", 0.3759, 0.5111, 0.4963], ["O", 0.7237, 0.8993, 0.7438], ["Al", 0.1046, 0.5859, 0.3289], ["O", 0.7565, 0.2684, 0.1178], ["O", 0.7173, 0.659, 0.6848], ["Zn", 0.2361, 0.4566, 0.5447], ["O", 0.7201, 0.116, 0.9327], ["O", 0.7798, 0.1549, 0.688], ["Al", 0.2314, 0.8705, 0.9037], ["Al", 0.7452, 0.2513, 0.9754], ["O", 0.9849, 0.3412, 0.318], ["Zn", 0.4263, 0.2226, 0.975], ["Al", 0.0914, 0.0306, 0.0557], ["O", 0.3415, 0.9138, 0.8162], ["O", 0.1008, 0.8925, 0.8456], ["O", 0.8008, 0.5154, 0.1263], ["Zn", 0.8798, 0.2947, 0.2059], ["O", 0.3135, 0.8982, 0.3984], ["O", 0.1931, 0.7367, 0.6132], ["O", 0.2325, 0.4851, 0.7069], ["O", 0.3426, 0.0623, 0.2133], ["Zn", 0.7108, 0.8844, 0.2096], ["O", 0.0991, 0.0557, 0.1963], ["O", 0.1394, 0.7241, 0.3429], ["O", 0.8306, 0.9063, 0.2982], ["O", 0.4137, 0.3046, 0.3767], ["O", 0.9767, 0.1777, 0.5463], ["O", 0.1747, 0.3101, 0.527], ["Zn", 0.3348, 0.8378, 0.6463], ["Zn", 0.6782, 0.2691, 0.6177], ["O", 0.9022, 0.4926, 0.8459], ["O", 0.8705, 0.8731, 0.8901], ["Zn", 0.0026, 0.8257, 0.9657], ["Zn", 0.7902, 0.4788, 0.9724], ["Zn", 0.0095, 0.1929, 0.3909], ["O", 0.1826, 0.1104, 0.3991], ["O", 0.583, 0.1861, 0.5441], ["O", 0.3167, 0.1542, 0.8749], ["Zn", 0.8216, 0.001, 0.9883], ["Zn", 0.7425, 0.1105, 0.3686], ["O", 0.0157, 0.3515, 0.0995], ["O", 0.0872, 0.1525, 0.9699], ["O", 0.204, 0.2647, 0.2387], ["O", 0.6064, 0.4398, 0.2724], ["O", 0.4924, 0.8748, 0.602], ["Zn", 0.94, 0.0079, 0.2273], ["O", 0.098, 0.5443, 0.4726], ["Zn", 0.5007, 0.039, 0.6078], ["Zn", 0.6087, 0.3054, 0.1943], ["O", 0.8847, 0.2802, 0.9177], ["Al", 0.5982, 0.6562, 0.9942], ["Al", 0.6716, 0.5273, 0.6399], ["O", 0.3683, 0.6741, 0.7267], ["O", 0.5972, 0.5823, 0.5245], ["Zn", 0.445, 0.5632, 0.6193], ["O", 0.2382, 0.9735, 0.6058], ["O", 0.7201, 0.7843, 0.4942], ["Al", 0.1769, 0.1918, 0.8519], ["O", 0.5193, 0.7406, 0.3471], ["Al", 0.8359, 0.7035, 0.5849], ["Al", 0.5003, 0.1943, 0.4279], ["Zn", 0.5002, 0.1061, 0.1962], ["O", 0.7498, 0.3969, 0.653], ["O", 0.8077, 0.0158, 0.4926], ["Al", 0.2116, 0.1182, 0.2537], ["O", 0.1308, 0.3362, 0.8767], ["O", 0.7217, 0.6352, 0.3205], ["O", 0.6009, 0.1655, 0.3174], ["O", 0.1685, 0.4885, 0.2401], ["O", 0.3753, 0.8017, 0.1801], ["Zn", 0.3002, 0.5172, 0.1392]]}, "run_times": ["r²SCAN and HSE06 on the channel's crystal in our DFT code (4 atoms): 11 s on 16 vCPUs (Intel Xeon).", "melt, quench and vibrations of the glass with PET-MAD, 6 runs (132 atoms): 1,769 to 4,527 s each on 4 vCPUs (AMD EPYC, Intel Xeon).", "r²SCAN relaxation of the glass in our DFT code, 6 runs (132 atoms): 262 to 813 s each on 16 vCPUs (Intel Xeon).", "levels of the glass in our DFT code, once with HSE06 and twice with dielectric-dependent PBE0, 6 runs (132 atoms): 365 to 1,210 s each on 16 vCPUs (AMD EPYC, Intel Xeon).", "melt and quench of the insulator on the channel with PET-MAD, 10 runs (320 atoms): 1,174 to 2,878 s each on 16 vCPUs (AMD EPYC, Intel Xeon).", "r²SCAN relaxation of the stack in our DFT code, 10 runs (410 atoms): 334 to 1,357 s each on 16 vCPUs (Intel Xeon)."]}